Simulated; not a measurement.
{"formula": "FrICl6", "space_group": "R-3m", "property": "refractive index and optical absorption", "method": {"name": "r²SCAN with spin–orbit coupling, by independent particles, with the shift that would give HSE06's gap without the coupling, and without excitons, local fields or phonons", "program": "dft", "known_error": "In our tests it missed 15 measured gaps of compounds of Tl, Pb or Bi by 0.4 eV on average, mostly too low, and eight refractive indices were 4% too high."}, "notes": ["Each transition is smeared by 0.1 eV, which limits how well an onset is placed.", "The onsets share the error of HSE06's gap. In our tests on 150 semiconductors to which it gave 1 to 4 eV, HSE06 missed the measured gap by 0.3 eV on average, and was up to about 1 eV too narrow in ionic ones.", "The remaining notes are on the crystal's structure and ground state.", "Nearly all the compounds of Fr from which the hull is built are copies of like elements' compounds, so a missing competing phase is likelier than usual.", "The gap of a halide in r²SCAN+rVV10 is typically 25 to 35% too narrow, by our tests.", "With spin–orbit coupling a gap in r²SCAN+rVV10 is usually too narrow, so it needn't be nearer the real one than the gap without."], "structure": {"cell": {"a": 9.896, "c": 8.994}, "sites": [["Fr", "3a", 0, 0, 0], ["I", "3b", 0, 0, 0.5], ["Cl", "18h", 0.1177, 0.8823, 0.663]], "relaxed_in": "r²SCAN+rVV10", "starting_structure": "a guess, made by putting other elements into another crystal's structure, with its cell estimated from like compounds, by learned potentials and a fit to DFT's volumes"}, "values": {"refractive_index_at_long_wavelengths": 2.21, "electronic_permittivity": 4.9, "refractive_index_at_589_nm": 2.51, "refractive_index_at_589_nm_by_polarisation": {"across c": 2.49, "along c": 2.56}, "birefringence_at_long_wavelengths": 0.057, "birefringence_at_589_nm": 0.073, "abbe_number": null, "onset_of_direct_absorption_at_1_per_μm_eV": 2.48, "onset_above_band_gap_eV": 0.01, "onset_of_direct_absorption_at_10_per_μm_eV": 2.64, "direct_absorption_at_589_nm_per_μm": 0, "efficiency_of_an_ideal_solar_cell_0.5_μm_thick_by_direct_absorption_percent": 12.8}, "ground_state": {"method": "r²SCAN+rVV10", "program": "dft", "energy_above_hull_meV_per_atom": 13, "magnetic_order": "none"}, "notes_on_the_results": {"notes": ["Every transition is moved up by 0.45 eV, which without the coupling would make the least direct gap 2.91 eV, as in HSE06. The coupling narrows r²SCAN's least direct gap by 0.43 eV, to 2.02 eV, which the shift makes 2.48 eV. It narrows r²SCAN's band gap by 0.39 eV, and the same change turns the 2.85 eV in HSE06 into 2.46 eV.", "Up to 9 eV, the mean ε₂, smoothed by 0.1 eV, has peaks of 5.2 at 3.4 eV and 5.8 at 5.3 eV.", "The mean index rises by 0.5467 from 656 to 486 nm, for an Abbe number of 2.8, which doesn't count, since the crystal absorbs at or near those wavelengths.", "Sunlight (AM1.5G) offers 6.7 mA/cm² above the band gap of 2.46 eV, of which a film 500 nm thick on a mirror, with no reflection at its front, absorbs 6.5. With only the radiative loss of a perfect absorber with that gap, a film's efficiency would be 12.8%.", "Without the coupling, by the same functional and shift, absorption would reach 1 per μm at 2.91 eV, which is 0.06 eV above its band gap of 2.85 eV; the index at 589 nm would be 2.44; the Abbe number would be 4.7; a film's efficiency would be 5.7%."]}, "run_times": {"this_property": ["r²SCAN single point, 2 runs (8 atoms): 5 s (54 k-points) and 8 s (160 k-points) on 4 vCPUs (AMD EPYC).", "r²SCAN single point with band energies, 4 runs (8 atoms, 54 k-points): from 6 s (bands at 15 k-points) to 10 s (bands at 50 k-points) on 4 vCPUs (AMD EPYC), summing to 30 s.", "HSE06 single point with band energies (8 atoms, 54 k-points, bands at 5 k-points): 24 s on 16 vCPUs (Intel Xeon).", "r²SCAN+SOC single point with band energies (8 atoms, 54 k-points, with a search for the band edges over many further k-points): 89 s on 16 vCPUs (Intel Xeon).", "r²SCAN+SOC single point with independent-particle optics (8 atoms, 100 k-points, 6,400-point k-mesh for the optics, 90 empty bands): 20 min on 32 vCPUs (Intel Xeon).", "r²SCAN single point with independent-particle optics (8 atoms, 100 k-points, 6,400-point k-mesh for the optics, 45 empty bands): 3.0 min on 16 vCPUs (Intel Xeon).", "r²SCAN single point with independent-particle optics (8 atoms, 80 k-points, 45 empty bands, k·p interpolation between the k-points): 94 s on 4 vCPUs (AMD EPYC).", "Together these used 12 vCPU-hours."]}}